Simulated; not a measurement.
{"material": "Cu(001) on Ti-ended Ti₃SiC₂(0001) (312 MAX structure)", "family": "metal films on conducting carbides and nitrides", "design": {"metal": "Cu(001)", "substrate": "Ti3SiC2(0001):Ti"}, "interface": "Cu(001) on Ti-ended Ti₃SiC₂(0001) (312 MAX structure)", "metal_structure": "fcc", "model": "A clean film on a clean face, at 0 K. It is strained to a common cell with at least six of its atoms to a layer, and never to a smaller one or a multiple of that, even where the two lattices match, so it usually meets the face at many different sites. The work of adhesion is the work to part them, or twice the metal's surface energy if that is less. The contact angle follows from it by the Young–Dupré equation.", "method": "r²SCAN+rVV10 with PAW at 450 eV, in the DFT code. The learned potential PET-MAD searched for the face's reconstruction and the film's placing, and DFT relaxed the lowest that it found, with the ceramic's lower half held and the film's outer layers rigid. There is no dipole correction. Each material's crystal and surface energy, and an insulator's band edges, were calculated once beforehand, and aren't among this design's timed runs.", "check_against_measurements": {"summary": "The work of adhesion was compared with published wetting, mostly read at second hand (Samsonov 1980, Xiao 1996, Nicholas 1998, Frage 2002, and others). Nearly all is of liquid drops, whose works were divided by 0.78, the median ratio of the liquids' measured tensions to the calculated surface energies. Only six pairs on these crystals were scored, too few for a verdict. Changes between Ag, Cu, Co and Ni on TiN were 0.89 J/m² off, against 1.68 for predicting none. The one change of substrate was 2.7 J/m² off, against a single doubtful angle for Co on ZrN, so the least change is supported only for a change of metal. On TiN and TiC, Ag, Cu, Co and Sn came out 0.5 to 1.2 J/m² too high. Pairs that reacted in the laboratory or were disputed were left out, though some are allowed here, such as Co on TiC. The angle was not scored, and the height is unchecked. Those six are all on the rock salt structure. Two that were found later, Cu on Mo₂C and Ag on Ti₂SnC, were missed by 0.1 and 0.2 J/m². The second was calculated to wet fully, so its value is just twice silver's surface energy. The other structures are unchecked, as are films of Sb, Bi and compounds.", "properties": {"work of adhesion": {"bar": "missed, with an error in a change of 1.30 J/m² where at most 0.45 was allowed, on 4 independent changes where 8 were needed", "least_change_taken_as_resolved": "1.5 J/m²"}}}, "warnings": ["This face's ending names its highest atoms, or an ionic crystal's highest cation, which needn't make up its whole outer plane."], "caution": "Some of these results are doubtful; see the notes after them.", "work_of_adhesion_J_per_m2": 4.04, "work_to_part_J_per_m2": 4.23, "work_to_part_before_sides_relax_J_per_m2": 4.31, "work_to_part_by_PET_MAD_J_per_m2": 3.91, "given_back_as_sides_relax_J_per_m2": {"film": 0.04, "ceramic": 0.03}, "contact_angle_degrees": 0, "metal_surface_energy_J_per_m2": 2.02, "ceramic_surface_energy_mean_of_both_faces_J_per_m2": 3.21, "first_layer_above_highest_ceramic_atom_angstrom": 2.13, "first_layer_to_nearest_ceramic_atom": {"Cu–Ti": {"least_angstrom": 2.55, "mean_angstrom": 2.59, "film_atoms": 6, "film_atoms_near_the_least": 6, "near_means_within_angstrom": 0.35}, "Cu–C": {"least_angstrom": 3.28, "mean_angstrom": 3.39, "film_atoms": 6, "film_atoms_near_the_least": 6, "near_means_within_angstrom": 0.35}, "Cu–Si": {"least_angstrom": 8.92, "mean_angstrom": 8.99, "film_atoms": 6, "film_atoms_near_the_least": 6, "near_means_within_angstrom": 0.35}}, "in_the_top_angstrom_of_a_cell_of_the_bare_face": "1 Ti", "area_angstrom2": 40.6, "film_principal_strains": [0.053, 0.0133], "angle_as_laid_between_film_shortest_in_plane_bond_and_face_shortest_repeat_degrees": 0.0, "k_mesh": [5, 3, 1], "crystals": ["Ti₃SiC₂ is indexed in P63/mmc, with a = 3.062 Å, c = 17.650 Å, as DFT relaxed it. It started from the Crystallography Open Database's entry 9009647, which PET-MAD relaxed first."], "structure_relaxed_by_PET_MAD": {"cell_angstrom": [[4.592, -2.651, 0.0], [6.123, 5.303, 0.0], [0.0, 0.0, 34.153]], "elements": ["Ti", "Ti", "Ti", "Ti", "Ti", "C", "C", "C", "C", "C", "Ti", "Ti", "Ti", "Ti", "Ti", "C", "C", "C", "C", "C", "Ti", "Ti", "Ti", "Ti", "Ti", "Si", "Si", "Si", "Si", "Si", "Ti", "Ti", "Ti", "Ti", "Ti", "C", "C", "C", "C", "C", "Ti", "Ti", "Ti", "Ti", "Ti", "C", "C", "C", "C", "C", "Ti", "Ti", "Ti", "Ti", "Ti", "Si", "Si", "Si", "Si", "Si", "Cu", "Cu", "Cu", "Cu", "Cu", "Cu", "Cu", "Cu", "Cu", "Cu", "Cu", "Cu", "Cu", "Cu", "Cu", "Cu", "Cu", "Cu", "Cu", "Cu", "Cu", "Cu", "Cu", "Cu"], "positions_angstrom": [[1.541, 0.873, 21.258], [4.582, 0.858, 21.29], [7.684, 0.914, 21.264], [6.109, 3.488, 21.263], [9.198, 3.55, 21.289], [3.064, 1.772, 20.198], [6.117, 1.746, 20.18], [9.195, 1.775, 20.18], [7.646, 4.406, 20.198], [4.596, -0.892, 20.18], [4.59, 2.644, 18.89], [7.654, 2.65, 18.89], [6.122, 5.297, 18.89], [3.06, -0.004, 18.894], [6.124, -0.004, 18.89], [1.532, 0.878, 17.592], [4.59, 0.879, 17.594], [7.654, 0.879, 17.592], [6.122, 3.529, 17.592], [9.183, 3.532, 17.594], [3.061, 1.765, 16.486], [6.122, 1.764, 16.487], [9.184, 1.765, 16.487], [7.653, 4.416, 16.486], [4.591, -0.886, 16.489], [4.592, 2.649, 14.455], [7.653, 2.649, 14.455], [-0.002, -0.001, 14.455], [3.062, -0.003, 14.455], [6.12, -0.002, 14.455], [3.062, 1.768, 12.421], [6.123, 1.768, 12.421], [9.185, 1.768, 12.421], [1.531, -0.884, 12.421], [4.592, -0.884, 12.421], [1.531, 0.884, 11.312], [4.592, 0.884, 11.312], [7.654, 0.884, 11.312], [6.123, 3.535, 11.312], [9.184, 3.535, 11.312], [4.592, 2.651, 10.032], [7.654, 2.651, 10.032], [0.0, -0.0, 10.032], [3.062, -0.0, 10.032], [6.123, -0.0, 10.032], [3.062, 1.767, 8.748], [6.123, 1.767, 8.748], [9.185, 1.767, 8.748], [7.654, 4.419, 8.748], [4.592, -0.884, 8.748], [1.53, 0.884, 7.644], [4.592, 0.884, 7.644], [7.654, 0.884, 7.644], [6.123, 3.535, 7.644], [9.184, 3.535, 7.644], [4.591, 2.65, 5.5], [7.652, 2.65, 5.5], [6.121, 5.301, 5.5], [3.06, -0.002, 5.5], [6.122, -0.002, 5.5], [4.965, -1.099, 23.456], [7.377, -2.492, 23.419], [8.635, -0.246, 23.421], [9.859, 2.004, 23.436], [6.255, 1.065, 23.436], [12.183, 0.601, 23.421], [3.227, -1.576, 25.189], [5.545, -2.9, 25.121], [6.816, -0.7, 25.121], [8.082, 1.509, 25.146], [9.101, -2.006, 25.189], [10.388, 0.201, 25.147], [5.024, -1.132, 26.873], [7.32, -2.457, 26.873], [8.596, -0.248, 26.873], [9.872, 1.962, 26.873], [6.3, 1.078, 26.873], [12.168, 0.636, 26.873], [3.238, -1.574, 28.653], [5.534, -2.899, 28.653], [6.81, -0.69, 28.653], [8.086, 1.52, 28.653], [9.106, -2.016, 28.653], [10.382, 0.194, 28.653]]}, "structure_relaxed_by_DFT": {"cell_angstrom": [[4.592, -2.651, 0.0], [6.123, 5.303, 0.0], [0.0, 0.0, 34.153]], "elements": ["Ti", "Ti", "Ti", "Ti", "Ti", "C", "C", "C", "C", "C", "Ti", "Ti", "Ti", "Ti", "Ti", "C", "C", "C", "C", "C", "Ti", "Ti", "Ti", "Ti", "Ti", "Si", "Si", "Si", "Si", "Si", "Ti", "Ti", "Ti", "Ti", "Ti", "C", "C", "C", "C", "C", "Ti", "Ti", "Ti", "Ti", "Ti", "C", "C", "C", "C", "C", "Ti", "Ti", "Ti", "Ti", "Ti", "Si", "Si", "Si", "Si", "Si", "Cu", "Cu", "Cu", "Cu", "Cu", "Cu", "Cu", "Cu", "Cu", "Cu", "Cu", "Cu", "Cu", "Cu", "Cu", "Cu", "Cu", "Cu", "Cu", "Cu", "Cu", "Cu", "Cu", "Cu"], "positions_angstrom": [[1.537, 0.882, 21.225], [4.577, 0.866, 21.258], [7.676, 0.917, 21.244], [6.107, 3.502, 21.244], [9.193, 3.56, 21.258], [3.059, 1.778, 20.175], [6.117, 1.761, 20.166], [9.188, 1.778, 20.166], [7.644, 4.417, 20.176], [4.592, -0.883, 20.154], [4.588, 2.652, 18.866], [7.652, 2.656, 18.867], [6.118, 5.302, 18.87], [3.058, 0.003, 18.862], [6.121, 0.004, 18.87], [1.527, 0.886, 17.593], [4.588, 0.886, 17.596], [7.651, 0.887, 17.594], [6.119, 3.537, 17.595], [9.181, 3.538, 17.596], [3.058, 1.771, 16.496], [6.119, 1.769, 16.494], [9.182, 1.771, 16.494], [7.65, 4.421, 16.496], [4.589, -0.881, 16.493], [4.593, 2.658, 14.451], [7.649, 2.651, 14.451], [0.008, 0.0, 14.45], [3.054, 0.006, 14.451], [6.128, -0.004, 14.45], [3.062, 1.768, 12.421], [6.123, 1.768, 12.421], [9.185, 1.768, 12.421], [1.531, -0.884, 12.421], [4.592, -0.884, 12.421], [1.531, 0.884, 11.312], [4.592, 0.884, 11.312], [7.654, 0.884, 11.312], [6.123, 3.535, 11.312], [9.184, 3.535, 11.312], [4.592, 2.651, 10.032], [7.654, 2.651, 10.032], [0.0, -0.0, 10.032], [3.062, -0.0, 10.032], [6.123, -0.0, 10.032], [3.062, 1.767, 8.748], [6.123, 1.767, 8.748], [9.185, 1.767, 8.748], [7.654, 4.419, 8.748], [4.592, -0.884, 8.748], [1.53, 0.884, 7.644], [4.592, 0.884, 7.644], [7.654, 0.884, 7.644], [6.123, 3.535, 7.644], [9.184, 3.535, 7.644], [4.591, 2.65, 5.5], [7.652, 2.65, 5.5], [6.121, 5.301, 5.5], [3.06, -0.002, 5.5], [6.122, -0.002, 5.5], [4.982, -1.109, 23.405], [7.387, -2.499, 23.364], [8.651, -0.238, 23.387], [9.866, 2.001, 23.407], [6.261, 1.06, 23.408], [12.186, 0.577, 23.388], [3.236, -1.574, 25.127], [5.552, -2.909, 25.066], [6.827, -0.705, 25.065], [8.092, 1.509, 25.104], [9.101, -2.017, 25.127], [10.389, 0.191, 25.105], [5.029, -1.137, 26.792], [7.325, -2.462, 26.792], [8.601, -0.253, 26.792], [9.876, 1.956, 26.792], [6.305, 1.073, 26.792], [12.173, 0.631, 26.792], [3.243, -1.579, 28.572], [5.539, -2.904, 28.572], [6.815, -0.695, 28.572], [8.091, 1.515, 28.572], [9.111, -2.021, 28.572], [10.387, 0.189, 28.572]]}, "work_of_adhesion_is_capped": "The calculated work to part is larger than the metal's own work of cohesion, so the work of adhesion is the latter. The work to part is the interface's, and a margin of under about 0.1 J/m² doesn't settle which would break first.", "notes_on_the_results": {"known_limit": "The work to part is the strained film's, while the metal's surface energy is the unstrained one. The contact angle, the cap on the work of adhesion and any interface energy therefore mix the two, and may be biased where the strain changes the film's area by over 5%, as it does in this cell. The size of that bias wasn't calculated. "}, "run_times": ["search of a film's placings with PET-MAD (84 atoms): 79 s on 16 vCPUs (AMD EPYC).", "r²SCAN+rVV10 relaxation of a slab, 5 runs (24 to 84 atoms): 42 to 232 s each on 16 vCPUs (AMD EPYC, Intel Xeon)."]}